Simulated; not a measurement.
{"formula": "SrEu2Ti2O7", "space_group": "I4/mmm", "property": "magnetic ground state among collinear orders", "method": {"name": "r²SCAN", "program": "dft", "known_error": "On compounds whose moments are Eu's in our tests, it told rightly whether a magnet has a net moment or is an antiferromagnet in 40 of 65, gave a net moment to 25 of the 51 antiferromagnets, and gave moments to all 6 that have no magnetic order. Its competing phases and elements may have used any of our builds. Put on one zero, their energies agreed within 0.13 meV per atom in nine of ten, but about one magnetic run in fifty ended in another state."}, "notes": ["The moments are spins alone, and a site's is that within a sphere whose radius is about 0.4 of its atom's shortest bond.", "r²SCAN can make the volume of a compound of divalent Eu 5% too small.", "r²SCAN puts europium's filled 4f states too high, so the real gap may be much wider than r²SCAN's."], "caution": "Some of these results are doubtful; see the notes after them.", "values": {"magnetic_order": "antiferromagnetic", "kind_of_order_is_decided_in_this_method": true, "net_moment_μB_per_formula_unit": 0.0, "site_moments_μB": {"Eu": [6.53, -6.53]}, "list_of_orders": [{"order": "the ground state's order (spins opposed in half of the Eu–Eu pairs at 3.83 Å, all at 3.90 Å, none at 5.52 Å and all at 7.36 Å)", "energy_meV_per_magnetic_atom": -2.2}, {"order": "spins opposed in half of the Eu–Eu pairs at 3.83 Å, all at 3.90 Å, none at 5.52 Å and none at 7.36 Å", "energy_meV_per_magnetic_atom": -1.5}, {"order": "parallel spins", "energy_meV_per_magnetic_atom": 0}, {"order": "spins opposed in none of the Eu–Eu pairs at 3.83 Å, none at 3.90 Å, none at 5.52 Å and all at 7.36 Å", "energy_meV_per_magnetic_atom": 1.2}, {"order": "spins opposed in half of the Eu–Eu pairs at 3.83 Å, half at 3.90 Å, all at 5.52 Å and none at 7.36 Å", "energy_meV_per_magnetic_atom": 3.9}]}, "structure": {"cell": {"a": 3.902, "c": 20.053}, "sites": [["Sr", "2a", 0, 0, 0], ["Eu", "4e", 0, 0, 0.1836], ["Ti", "4e", 0, 0, 0.4012], ["O", "2b", 0, 0, 0.5], ["O", "4e", 0, 0, 0.3023], ["O", "8g", 0, 0.5, 0.0988]], "relaxed_in": "r²SCAN", "starting_structure": "a calculated one from the Open Quantum Materials Database"}, "ground_state": {"method": "r²SCAN", "program": "dft", "energy_above_hull_meV_per_atom": 0}, "notes_on_the_results": {"notes": ["By their coarse meshes of k-points, the list's energies can be several meV off.", "Spins are opposed in half of the Eu–Eu pairs at 3.83 Å and in all at 3.90 Å. The pairs that O bridges at over 140° are Eu–O–Eu at 5.52 Å (168°), all parallel.", "This is the lowest state found from 15 collinear starts. The list's distances and energies, per Eu, are from rougher runs with fewer k-points, on the structure relaxed from parallel spins. With the full k-points, and relaxed only where that promised a gain, this state lies 2.6 meV per Eu below parallel spins. Relaxing this order promised next to no gain, so its structure is the one to which the parallel start relaxed. The list leaves out further states, from +4.6 up."]}}